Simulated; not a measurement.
{"formula": "Nb6VCr", "space_group": "I4/mmm", "property": "magnetic ordering temperature, exchange couplings and magnons", "method": {"name": "r²SCAN linear response, with a classical Monte Carlo", "program": "The DFT code and UppASD 6.0.2"}, "notes": ["The spins are turned slightly, with all the electrons free to relax, and the energy is mapped on E = −Σ J e·e over pairs of unit vectors, so a positive J favours parallel spins.", "The Curie–Weiss temperature is much rougher than an ordering temperature, and can have the wrong sign where couplings compete.", "A coupling's neighbours are the number of such pairs that an atom of its first site has, on average.", "An element's sites are numbered as they come in the structure.", "The remaining notes are on the crystal's structure and ground state.", "r²SCAN puts the magnetic metals Cr, Fe and Co too low in energy beside many of their compounds, so one that has been made can seem unstable, most of all where that element is among its competing phases.", "r²SCAN can give a metal moments that are too large, or that the real one lacks, and can choose the wrong order."], "caution": "Some of these results are doubtful; see the notes after them.", "structure": {"cell": {"a": 4.602, "c": 12.761}, "sites": [["Nb", "4e", 0, 0, 0.2496], ["Nb", "8g", 0, 0.5, 0.1204], ["V", "2a", 0, 0, 0], ["Cr", "2b", 0, 0, 0.5]], "relaxed_in": "r²SCAN", "starting_structure": "a calculated one from the Alexandria database"}, "values": {"curie_temperature_K": 134, "mean_field_temperature_K": 174, "curie_weiss_temperature_K": 71, "model_keeps_the_order": true, "magnon_bandwidth_meV": 118, "mean_spins_with_what_they_induce_μB": {"V": 1.71, "Cr": 1.55}, "chief_couplings": [{"pair": "V–Cr", "distance_Å": 3.25, "neighbours": 4, "spins": "opposed", "J_meV": -3.84}, {"pair": "V–Cr", "distance_Å": 6.38, "neighbours": 2, "spins": "opposed", "J_meV": 6.13}, {"pair": "V–Cr", "distance_Å": 7.87, "neighbours": 8, "spins": "opposed", "J_meV": -1.23}, {"pair": "V–V", "distance_Å": 4.6, "neighbours": 4, "spins": "parallel", "J_meV": 7.74}, {"pair": "V–V", "distance_Å": 6.51, "neighbours": 4, "spins": "parallel", "J_meV": -4.16}, {"pair": "Cr–Cr", "distance_Å": 4.6, "neighbours": 4, "spins": "parallel", "J_meV": 3.24}, {"pair": "Cr–Cr", "distance_Å": 6.51, "neighbours": 4, "spins": "parallel", "J_meV": -2.16}]}, "ground_state": {"method": "r²SCAN", "program": "dft", "energy_above_hull_meV_per_atom": 89, "magnetic_order": "ferrimagnetic"}, "notes_on_the_results": {"notes": ["In this calculation it is a metal. The moment on Nb2 (0.17 μB) counts as induced, and not as a spin. Induced moments are by Hirshfeld's partitioning.", "All of one atom's couplings add up to: V +50.4, Cr +35.6 meV. In such a sum each counts as positive where it favours this order. The model fades them out between 12 and 24 Å, and each sum is of the faded ones, though the chief couplings are given whole. Couplings that aren't listed change these sums markedly. In the model, parallel spins lie 13 meV per spin above this order, with the structure held.", "In the model this order is stable against every small turn, so no spiral, canting or other order lies lower.", "Couplings that oppose this order cancel 55% of those that favour it. The Monte Carlo's figure is sensitive to errors in that share. In a ferrimagnet the Curie–Weiss temperature describes only the susceptibility far above the transition, and says little about the transition itself.", "The magnons are from linear spin-wave theory without anisotropy, and the long waves' energy doesn't go as the square of their wavevector, so no stiffness is given for them. The higher magnons would be broadened by the electrons' spin flips.", "The response is on a k-mesh of 864 points, with a smearing of 0.1 eV.", "A metal's distant couplings converge slowly. In our test on 142 metals of up to 16 atoms, by the force theorem, a k-mesh 1.5 times as fine, with the couplings faded out by 36 Å, changed the mean-field temperature by a median 1%. It changed those stiffnesses and magnon speeds that we would give as values by a median 3%, and one in ten by over 14%, and it reversed the order's stability against small turns in 9 of the metals."]}, "run_times": {"this_property": ["r²SCAN single point (8 atoms, 147 k-points, spin-polarised, light settings): 6 s on 4 vCPUs (AMD EPYC).", "r²SCAN single point with exchange couplings (8 atoms, 864 k-points, spin-polarised): 9.4 min on 16 vCPUs (Intel Xeon).", "UppASD, classical Heisenberg Monte Carlo temperature scan with the model's ground state and spin waves (2 spins and 862 couplings per cell, supercells of some thousands of spins): 8.6 min on 2 vCPUs (Intel Xeon).", "Together these used 2.8 vCPU-hours."]}}